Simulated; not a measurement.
{"formula": "Cu2ZnSiS4", "space_group": "I-42m", "property": "point defect", "of": {"defect": "Cu vacancy"}, "method": {"name": "HSE06 supercell at one k-point, with the atoms held where r²SCAN left them after a search in PBEsol, and corrected for its size", "program": "VASP 6.6.1, with our DFT code for the band gap and the permittivities, and pydefect 0.10.1 for the correction"}, "notes": ["Charges from +1 to −1 were calculated, in a supercell of 48 atoms whose images lie 9.8 Å apart. There, at one mean-value k-point, away from Γ, VASP relaxed six defect structures with PBEsol, and then, with r²SCAN, the best at each charge that the defect held. A relaxation stops, often at its first step in the second functional, once it is predicted to gain under 4 meV more in the first or 8 meV in the second, and that gain is counted. One that runs out of steps may have up to 50 meV left. The size correction (after Kumagai and Oba) uses a static permittivity of 8.4 to 9.4 by axis.", "The remaining notes are on the crystal's structure and ground state.", "r²SCAN puts Cu's and Ag's filled d levels too high, so such a compound's gap is typically 0.6 to 1.1 eV too narrow, and can close."], "caution": "Some of these results are doubtful; see the notes after them.", "values": {"host_band_gap_eV": 2.54, "stable_charges": [0, -1], "transition_levels": [{"charges": "0/-1", "above_valence_band_eV": 0.15, "below_conduction_band_eV": 2.39, "kind": "shallow acceptor"}]}, "structure": {"cell": {"a": 5.225, "c": 10.486}, "sites": [["Cu", "4d", 0, 0.5, 0.25], ["Zn", "2a", 0, 0, 0], ["Si", "2b", 0, 0, 0.5], ["S", "8i", 0.2333, 0.2333, 0.3772]], "relaxed_in": "r²SCAN", "starting_structure": "a calculated one from the Alexandria database"}, "ground_state": {"method": "r²SCAN", "program": "our DFT code", "energy_above_hull_meV_per_atom": 0, "magnetic_order": "none"}, "notes_on_the_results": {"notes": ["VASP then ran HSE06 on two of the defect's structures and on the perfect cell, with the atoms held. Those are the states that were stable in r²SCAN or might become so, and the hybrid hasn't tested any other charge. The valence-band top is the perfect cell's highest level, moved by r²SCAN's step from its k-point to the true top, and the gap of 2.5 eV is HSE06's by our DFT code.", "As the Fermi level rises through the gap, the defect's charge goes from 0 to −1. (0/−1) is shallow: no deeper state of its hole was found, and a hydrogen-like model with a calculated band mass of 0.88 free-electron masses binds it by roughly 0.15 eV. No positive state was found to be stable in the gap.", "Counting from the valence-band top, the study from r²SCAN's energies, in the same gap, has (0/−1) shallow, about 0.15 eV from the valence-band top by a hydrogen-like model.", "At a charge of −1, its 4 nearest S (at first 2.28 Å away) move about 0.05 Å inwards.", "In HSE06 some of the charge is in a band at a charge of 0, so that state is left out.", "These further numbers aren't settled. A state at a charge of 0 isn't counted, since some of the charge is in a band. If it is counted, then by HSE06's own states, at 0 and −1, (0/−1) lies 0.06 eV above the valence-band top. The energy of so spread a hole depends on the cell. At its one k-point, the perfect crystal's highest filled level lies 0.28 eV below the valence-band top, and the hole gains up to 0.15 eV by exchange with itself.", "A shallow level's depth isn't the hybrid's own, since the model takes its mass and permittivity from the study in r²SCAN. HSE06 often makes so wide a gap too narrow, by a few tenths of an eV or, in the widest, by over 2 eV, so levels may lie further from one edge or both than is given, and one just inside the true gap may be missed.", "Another form of this crystal is 4 meV per atom lower, so this one may be unstable to a distortion that this supercell can't hold."], "on_the_method": {"known_error": "This sort of defect wasn't checked systematically, but donors' levels deeper than 0.1 eV were 0.3 eV from measured ones on average, and anion vacancies' 0.5 eV."}}, "run_times": {"this_property": ["Our DFT code, r²SCAN single point (8 atoms, 75 k-points): 6 s on 4 vCPUs (AMD EPYC).", "Our DFT code, HSE06 single point with band energies (8 atoms, 75 k-points, bands at 3 k-points): 46 s on 16 vCPUs (AMD EPYC).", "Our DFT code, r²SCAN single point with band energies (8 atoms, 147 k-points, bands at 4 k-points): 6 s on 4 vCPUs (AMD EPYC).", "Our DFT code, r²SCAN DFPT Γ-point phonons, permittivity and Born charges with their ground state (8 atoms, 5×5×5 k-mesh, further k-points of its own for the field's response): 24 s on 16 vCPUs (AMD EPYC).", "pydefect, finite-size charge corrections, 6 runs: 2 s each on 4 vCPUs, summing to 12 s.", "Its runs, timed or not, include those on the perfect crystal, and the semilocal search for the defect's structures."]}}